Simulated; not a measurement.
{"formula": "BaLa2Ir", "space_group": "R3m", "property": "relaxed structure and formation energy", "method": {"name": "r²SCAN", "program": "dft", "known_error": "On alloys and other crystals with few anions or none in our tests, it missed measured formation enthalpies by 0.05 eV per atom and volumes by 1.5% on average. Its competing phases and elements may have used any of our builds. Put on one zero, their energies agreed within 0.13 meV per atom in nine of ten, but about one magnetic run in fifty ended in another state."}, "notes": ["A learned potential took the relaxation's first steps, and DFT finished it. No distortion of lower symmetry was looked for, except any that an order of spins or orbitals brings, so the crystal may be unstable against one.", "In our tests the cohesive energies of 22 transition metals missed by 0.4 eV per atom on average, and a compound carries its elements' errors in proportion.", "The states at the Fermi level are averaged over about 0.1 eV.", "A label such as La1 counts that element's sites, in the structure's order.", "The formation energy is relative to bcc Ba, double hcp La and fcc Ir."], "structure": {"cell": {"a": 4.32, "c": 30.308}, "sites": [["Ba", "3a", 0, 0, 0], ["La", "3a", 0, 0, 0.2173], ["La", "3a", 0, 0, 0.4546], ["Ir", "3a", 0, 0, 0.8363]], "relaxed_in": "r²SCAN", "before_relaxation": {"source": "a calculated one from the Alexandria database", "space_group": "R3m", "cell": {"a": 4.3, "c": 30.232}, "sites": [["Ba", "3a", 0, 0, 0], ["La", "3a", 0, 0, 0.2173], ["La", "3a", 0, 0, 0.4532], ["Ir", "3a", 0, 0, 0.8353]]}}, "values": {"formation_energy_eV_per_atom": -0.51, "cohesive_energy_eV_per_atom": 4.77, "band_gap_eV": 0.0, "states_at_fermi_level_per_eV_per_atom": 0.68, "unenhanced_sommerfeld_coefficient_mJ_per_K2_per_mol_of_atoms": 1.61, "density_g_per_cm3": 6.18, "volume_Å3_per_atom": 40.83, "magnetic_order": "antiferromagnetic", "kind_of_order_is_decided_in_this_method": true, "net_moment_μB_per_formula_unit": 0.0, "dimensions_of_bonding": 3, "is_polar": true, "nearest_neighbours_Å": {"La–Ir": 2.88, "Ba–La": 4.31}, "neighbours": {"Ba": "6 La (3 at 4.31 and 3 at 4.44 Å) and 6 Ba at 4.32 Å", "La1": "3 Ir at 2.88 Å, 3 La at 3.83 Å and 3 Ba at 4.31 Å", "La2": "3 Ir at 2.89 Å, 3 La at 3.83 Å and 3 Ba at 4.44 Å [6 more La at 4.32 Å]", "Ir": "6 La (3 at 2.88 and 3 at 2.89 Å) [octahedron, angles 83 to 97°]"}, "energy_above_hull_meV_per_atom": null}, "notes_on_the_results": {"notes": ["The energy above the hull has no value, since the competing phases weren't searched for spins that no one atom holds, which could lower them too. Nor were the elements, so the formation energy may be too low.", "The spin density's absolute value adds up to 1.03 μB per formula unit, and the moments within atomic spheres, without their signs, to 0.08. Before it's relaxed, this state lies 13.7 meV per atom below the one without spin. DFT often gives a metal weak moments that the real one lacks, so this one's may not be real.", "The lowest ferrimagnetic state lies 4.0 meV per atom above this one, with the full k-points and before either is relaxed.", "Its bands and formation energy have no values with spin–orbit coupling, since the further runs for that didn't find the crystal's magnetic state again. Those runs have no gap, with the coupling or without it."]}, "run_times": {"relaxation_and_ground_state": ["The learned potential PET-MAD, first guess at the structure, which DFT may not use (4 atoms): 10 s on 4 vCPUs (Intel Xeon).", "r²SCAN single point, 27 runs: from 5 s (4 atoms, 242 k-points, light settings) to 12 min (8 atoms, 968 k-points, spin-polarised) on 4 vCPUs, summing to 39 min.", "r²SCAN relaxation, 4 runs: from 31 s (4 atoms, 338 k-points, 6 steps) to 5.1 min (8 atoms, 169 k-points, spin-polarised, 6 steps) on 4 vCPUs, summing to 7.3 min.", "r²SCAN relaxation (8 atoms, 968 k-points, spin-polarised, 4 steps): 2.1 min on 16 vCPUs (Intel Xeon).", "r²SCAN single point with band energies (8 atoms, 968 k-points, bands at 88 k-points, spin-polarised): 6.7 min on 4 vCPUs (Intel Xeon).", "r²SCAN single point with density of states (8 atoms, 64 k-points, 512-point k-mesh for the density of states, spin-polarised): 73 s on 4 vCPUs (Intel Xeon).", "r²SCAN+SOC single point with density of states (8 atoms, 64 k-points, 512-point k-mesh for the density of states): 14 min on 4 vCPUs (Intel Xeon).", "Together these used 5.1 vCPU-hours."]}}